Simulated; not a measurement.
{"material": "amorphous SiO₂/largely crystalline HfO₂ with an oxide layer of Na", "family": "dipole layers between amorphous silica and largely crystalline hafnia", "design": {"dopant": "Na", "codopant": null, "share": 50}, "added_cations_1e14_per_cm2": {"Na": 7.26}, "method": "Learned potentials made this structure. NEP89 quenched the two films, and PET-MAD relaxed them, and then, with every mass set to 25 u, melted the middle of the stack at 5000 K, held it at 3200 K for 4.5 ps, cooled it to 1400 K in 9 ps and then to 100 K, and relaxed it. r²SCAN at 500 eV (PAW, Γ point, dipole correction) then relaxed it for up to 12 steps, towards 0.12 eV/Å. Atoms tagged 0 stayed where the potentials put them, and those tagged 2 moved as one body. The undoped stacks' and crystalline oxides' values were calculated beforehand in the DFT code, with the same PAW files. A threshold shift is the vacuum step of a blank, which is the same stack with a layer of HfO₂, less this stack's.", "check_against_measurements": "This method missed its check: for six elements, differences between mean shifts were 0.32 V off, where 0.25 was allowed and predicting no change gives 0.44. That supports a large change's direction, and not its size. The other quantities are unchecked. No measured shift was compared for Na.", "limits": "There is no silicon channel, gate metal or fixed charge, and the layer was put at the interface by hand. The potentials have no explicit long-range electrostatics. PET-MAD's energies favour large dipoles more than r²SCAN's do, so it probably exaggerates differences between layers. The slab's free faces can set its gap. The melt's height is fixed by an assumed volume for each oxide, which the added thickness mostly repeats.", "note": "This is one small glass. Its step scatters from glass to glass by 0.6 to 1.2 V, depending on the layer, so only the mean of many is a prediction. A state's shares are as the DFT code divides it among the atoms, and another division would give other shares.", "zero_of_the_shifts": "The blank only adds HfO₂ to HfO₂, which should shift nothing, yet its vacuum step lies 0.26 ± 0.05 V from that of the stack with no layer, for an unknown cause. So the zero of these shifts is unsure by about that much, and those from the blank were mostly more negative than the measured ones.", "threshold_shift_of_all_cells_V": {"mean": -1.595, "standard_error": 0.097, "cells": 127, "mean_from_the_stack_with_no_layer": -1.33}, "r2SCAN": {"vacuum_step_hafnia_less_silica_eV": -1.018, "slab_gap_eV": 3.517, "highest_filled_state_shares": {"O": 0.93, "Si": 0.04, "Hf": 0.0, "Na": 0.03}, "lowest_empty_state_shares": {"O": 0.47, "Si": 0.0, "Hf": 0.51, "Na": 0.02}, "threshold_shift_V": -0.526, "largest_force_left_eV_per_angstrom": 0.047, "dopants": {"Na": {"effective_coordination_number": 3.83, "oxygen_bond_angstrom": 2.384, "share_of_its_oxygens_on_Si": 0.81, "share_of_its_oxygens_on_Hf": 0.42}}, "Si_O_Si_bridges": 42, "oxygens_on_one_Si": 12, "O_O_bonds": 0}, "structure_from_the_learned_potentials": {"cell_angstrom": [10.5, 10.5, 28.0], "elements": "O Si Si Si O O O Si O O O O O O O Si O O Si Si O O Si O O Si O O Si O Si O Si O Si O O O Si O O O O O Si Si O O O Si O O O O Si O O Si O O O O O Si O Si O Si Si Si O O O O O Hf O Hf O O Hf Hf Hf Hf Hf O O O Hf O O O O Hf O Hf O O O O O O O O O O O O O Hf O Hf Hf O Hf Hf O O O O Hf Hf O O O Hf O O Hf O Hf Hf Hf O O O Hf O O O O Hf O O Na Na O Na Na Na O O Na O Na Na", "tags": "111010100110101011000100100011101000011111101111011010101000010100111010111121111111212121222221221212221222122122211111211122211122221122122121111111111111", "positions_angstrom": [[8.089, 6.471, 15.461], [7.162, 9.298, 12.403], [8.967, 5.419, 14.613], [6.634, 8.382, 7.36], [8.338, 9.779, 13.456], [3.826, 2.789, 8.675], [7.554, 7.792, 11.902], [9.465, 2.589, 8.127], [0.504, 2.255, 7.664], [9.104, 5.981, 13.061], [0.92, 8.041, 10.49], [0.215, 10.23, 7.621], [6.966, 10.399, 11.329], [9.564, 5.928, 5.94], [4.003, 1.097, 10.785], [0.152, 10.073, 5.986], [0.502, 3.399, 11.371], [5.512, 3.241, 10.653], [8.408, 1.641, 5.691], [4.251, 2.934, 7.135], [5.741, 6.997, 7.362], [3.354, 9.73, 13.689], [5.97, 5.375, 7.282], [7.142, 5.053, 6.219], [7.181, 5.211, 11.291], [5.689, 0.572, 5.953], [8.088, 7.968, 6.816], [10.138, 7.206, 8.251], [10.408, 1.98, 10.821], [4.462, 5.326, 13.253], [5.984, 4.764, 10.297], [8.391, 1.663, 7.326], [3.816, 6.056, 11.952], [6.766, 9.087, 8.802], [2.854, 0.858, 5.998], [1.548, 0.157, 5.326], [4.211, 0.313, 5.283], [1.005, 1.024, 9.91], [0.209, 6.848, 9.738], [6.3, 2.018, 14.488], [4.683, 5.718, 10.625], [0.342, 10.148, 13.719], [2.206, 5.66, 11.944], [4.683, 4.481, 6.836], [8.259, 6.348, 11.709], [4.367, 8.498, 13.511], [3.879, 7.682, 12.171], [9.271, 2.299, 9.705], [3.076, 2.492, 6.073], [4.091, 5.794, 14.78], [1.038, 5.393, 9.68], [6.43, 4.784, 8.718], [9.322, 6.467, 10.529], [9.149, 4.119, 7.731], [7.646, 2.576, 15.054], [2.651, 0.53, 7.609], [10.403, 5.296, 15.349], [9.586, 7.378, 6.717], [9.504, 0.503, 5.292], [8.792, 3.213, 5.292], [6.974, 1.133, 5.102], [2.91, 3.576, 10.819], [6.045, 9.573, 6.447], [4.036, 2.573, 10.257], [5.433, 1.809, 6.989], [8.686, 4.574, 6.237], [9.72, 1.234, 12.074], [9.48, 0.456, 13.53], [1.622, 4.512, 10.902], [1.196, 0.878, 8.243], [8.928, 1.464, 14.744], [10.424, 8.464, 5.82], [8.511, 2.456, 19.214], [4.216, 5.437, 18.808], [3.077, 7.348, 17.266], [10.314, 9.028, 18.73], [10.262, 1.222, 21.083], [3.261, 3.76, 18.736], [6.726, 7.899, 17.221], [8.922, 4.89, 18.345], [6.923, 3.652, 18.661], [10.478, 3.792, 18.748], [8.735, 1.079, 17.562], [6.908, 9.216, 18.748], [6.762, 5.001, 22.471], [1.437, 7.763, 19.287], [5.013, 8.953, 22.836], [4.966, 8.316, 19.058], [5.013, 7.585, 21.365], [2.877, 10.019, 16.913], [3.258, 3.75, 20.885], [6.762, 6.468, 21.077], [10.265, 3.75, 20.888], [10.261, 4.999, 22.474], [3.26, 1.221, 21.08], [1.864, 9.861, 15.019], [5.009, 3.704, 22.836], [1.514, 8.949, 22.837], [5.879, 9.071, 13.425], [10.261, 6.469, 21.081], [6.92, 0.105, 17.301], [1.514, 3.703, 22.848], [1.511, 0.892, 22.898], [8.512, 0.896, 22.897], [1.589, 2.536, 19.302], [8.508, 6.147, 22.895], [6.769, 3.748, 20.888], [5.013, 0.894, 22.89], [5.166, 2.767, 19.128], [5.012, 2.335, 21.364], [6.769, 8.998, 20.882], [1.641, 1.214, 17.458], [1.511, 7.584, 21.363], [1.511, 6.146, 22.895], [8.512, 7.586, 21.363], [1.332, 6.471, 16.405], [3.188, 2.491, 17.234], [1.481, 4.872, 17.999], [5.069, 5.341, 15.952], [4.33, 7.453, 14.747], [10.262, 10.246, 22.468], [2.966, 8.878, 18.652], [10.384, 2.411, 17.325], [6.638, 5.511, 18.121], [3.264, 6.47, 21.081], [6.764, 10.25, 22.467], [10.264, 8.999, 20.881], [10.197, 7.438, 17.343], [8.34, 6.572, 17.46], [8.43, 7.804, 19.193], [1.511, 2.337, 21.372], [8.514, 2.339, 21.37], [3.261, 10.246, 22.467], [8.517, 3.704, 22.847], [1.574, 1.266, 15.459], [7.519, 2.719, 16.75], [3.261, 4.998, 22.472], [6.765, 1.22, 21.078], [8.672, 10.296, 19.118], [5.014, 6.146, 22.898], [8.515, 8.953, 22.838], [5.008, 6.618, 17.511], [3.261, 8.998, 20.88], [10.236, 10.286, 17.069], [2.464, 9.798, 11.088], [7.266, 8.992, 15.355], [1.481, 10.286, 18.991], [5.666, 1.483, 12.452], [1.292, 3.444, 15.128], [5.751, 0.276, 9.531], [1.29, 7.952, 15.111], [2.582, 5.396, 15.15], [8.672, 9.295, 9.743], [8.235, 3.977, 14.488], [0.67, 7.483, 12.848], [5.046, 1.492, 16.328]]}, "structure_after_r2SCAN": {"cell_angstrom": [10.5, 10.5, 28.0], "elements": "O Si Si Si O O O Si O O O O O O O Si O O Si Si O O Si O O Si O O Si O Si O Si O Si O O O Si O O O O O Si Si O O O Si O O O O Si O O Si O O O O O Si O Si O Si Si Si O O O O O Hf O Hf O O Hf Hf Hf Hf Hf O O O Hf O O O O Hf O Hf O O O O O O O O O O O O O Hf O Hf Hf O Hf Hf O O O O Hf Hf O O O Hf O O Hf O Hf Hf Hf O O O Hf O O O O Hf O O Na Na O Na Na Na O O Na O Na Na", "tags": "111010100110101011000100100011101000011111101111011010101000010100111010111121111111212121222221221212221222122122211111211122211122221122122121111111111111", "positions_angstrom": [[8.444, 6.328, 15.36], [7.482, 9.3, 12.165], [9.316, 5.32, 14.461], [6.634, 8.382, 7.36], [8.541, 9.726, 13.364], [3.826, 2.789, 8.675], [7.97, 7.828, 11.634], [9.465, 2.589, 8.127], [0.504, 2.255, 7.664], [9.287, 5.939, 12.93], [0.86, 7.953, 10.492], [0.215, 10.23, 7.621], [7.407, 10.463, 11.138], [9.564, 5.928, 5.94], [4.2, 1.029, 10.701], [0.152, 10.073, 5.986], [0.544, 3.446, 11.261], [5.582, 3.239, 10.639], [8.408, 1.641, 5.691], [4.251, 2.934, 7.135], [5.741, 6.997, 7.362], [3.62, 9.779, 13.495], [5.97, 5.375, 7.282], [7.142, 5.053, 6.219], [7.171, 5.287, 11.286], [5.689, 0.572, 5.953], [8.088, 7.968, 6.816], [10.138, 7.206, 8.251], [10.469, 1.993, 10.801], [4.678, 5.376, 13.03], [6.009, 4.776, 10.282], [8.391, 1.663, 7.326], [3.879, 6.079, 11.807], [6.766, 9.087, 8.802], [2.854, 0.858, 5.998], [1.548, 0.157, 5.326], [4.211, 0.313, 5.283], [1.049, 1.02, 9.898], [0.283, 6.726, 9.678], [6.637, 1.989, 14.337], [4.667, 5.7, 10.449], [0.567, 10.036, 13.627], [2.293, 5.638, 11.873], [4.683, 4.481, 6.836], [8.434, 6.269, 11.579], [4.584, 8.526, 13.244], [3.948, 7.709, 11.968], [9.295, 2.271, 9.705], [3.076, 2.492, 6.073], [4.436, 5.843, 14.579], [1.27, 5.373, 9.548], [6.43, 4.784, 8.718], [9.454, 6.067, 10.374], [9.149, 4.119, 7.731], [7.98, 2.506, 14.944], [2.651, 0.53, 7.609], [10.791, 5.248, 15.123], [9.586, 7.378, 6.717], [9.504, 0.503, 5.292], [8.792, 3.213, 5.292], [6.974, 1.133, 5.102], [2.974, 3.462, 10.882], [6.045, 9.573, 6.447], [4.121, 2.526, 10.245], [5.433, 1.809, 6.989], [8.686, 4.574, 6.237], [9.902, 1.271, 12.119], [9.715, 0.365, 13.489], [1.737, 4.482, 10.826], [1.196, 0.878, 8.243], [9.208, 1.305, 14.782], [10.424, 8.464, 5.82], [8.948, 2.349, 19.025], [4.635, 5.34, 18.612], [3.509, 7.273, 17.079], [10.754, 8.948, 18.54], [10.706, 1.139, 20.904], [3.682, 3.672, 18.564], [7.162, 7.817, 17.076], [9.324, 4.83, 18.307], [7.35, 3.555, 18.516], [10.885, 3.694, 18.573], [9.164, 0.982, 17.315], [7.342, 9.145, 18.573], [7.206, 4.918, 22.293], [1.885, 7.684, 19.098], [5.458, 8.87, 22.657], [5.397, 8.222, 18.887], [5.458, 7.502, 21.187], [3.274, 9.948, 16.711], [3.702, 3.668, 20.707], [7.206, 6.386, 20.898], [10.71, 3.667, 20.71], [10.706, 4.916, 22.296], [3.704, 1.138, 20.902], [2.164, 9.824, 14.873], [5.454, 3.621, 22.657], [1.959, 8.867, 22.659], [6.104, 9.034, 13.032], [10.705, 6.386, 20.902], [7.312, 0.03, 17.127], [1.958, 3.62, 22.669], [1.956, 0.809, 22.719], [8.956, 0.813, 22.718], [2.01, 2.455, 19.12], [8.953, 6.065, 22.716], [7.213, 3.665, 20.71], [5.457, 0.811, 22.711], [5.585, 2.673, 18.98], [5.457, 2.252, 21.186], [7.214, 8.915, 20.704], [2.067, 1.158, 17.282], [1.956, 7.501, 21.184], [1.955, 6.063, 22.716], [8.957, 7.504, 21.185], [1.734, 6.397, 16.245], [3.63, 2.404, 17.063], [1.881, 4.776, 17.806], [5.501, 5.427, 15.681], [4.635, 7.501, 14.494], [10.706, 10.164, 22.29], [3.4, 8.802, 18.46], [10.791, 2.33, 17.143], [7.044, 5.376, 17.882], [3.708, 6.387, 20.902], [7.209, 10.167, 22.289], [10.708, 8.916, 20.703], [10.607, 7.346, 17.184], [8.759, 6.473, 17.339], [8.862, 7.731, 19.032], [1.956, 2.254, 21.193], [8.958, 2.256, 21.191], [3.706, 10.163, 22.288], [8.962, 3.621, 22.668], [1.949, 1.237, 15.282], [7.888, 2.66, 16.616], [3.705, 4.916, 22.294], [7.21, 1.138, 20.899], [9.123, 10.213, 18.88], [5.458, 6.063, 22.719], [8.96, 8.87, 22.66], [5.442, 6.543, 17.347], [3.706, 8.915, 20.702], [10.712, 10.19, 16.858], [2.62, 9.724, 10.936], [7.406, 8.782, 15.113], [1.916, 10.21, 18.814], [5.968, 1.454, 12.316], [1.721, 3.405, 14.874], [6.083, 0.471, 9.438], [1.684, 7.886, 14.965], [2.978, 5.345, 15.012], [8.838, 9.216, 9.516], [8.66, 3.841, 14.333], [0.74, 7.548, 12.826], [5.431, 1.337, 16.171]]}, "run_times": ["melt and quench of 2 cells with the learned potential PET-MAD, 64 runs (156 atoms): 2,113 to 5,849 s each on 4 vCPUs (AMD EPYC, Intel Xeon).", "r²SCAN relaxation, 127 runs (156 atoms): 108 to 734 s each on 16 vCPUs (AMD EPYC, Intel Xeon).", "HSE06 single point, 4 runs (156 atoms): 373 to 751 s each on 16 vCPUs (AMD EPYC, Intel Xeon)."]}